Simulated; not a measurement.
{"formula": "ScTaO4", "space_group": "Pnc2", "property": "point defect", "of": {"defect": "interstitial H"}, "method": {"name": "DD-RSH-CAM supercell at one k-point, with the atoms held where r²SCAN left them after a search in PBEsol, and corrected for its size", "program": "VASP 6.6.1, with our DFT code for the band gap and the permittivities, and pydefect 0.10.1 for the correction", "known_error": "Hydrogen's levels were 0.13 eV from measured ones on average in eight semiconductors, though in wide gaps it came out deep where a shallow state is also seen."}, "notes": ["Charges from +1 to −1 were calculated, in a supercell of 96 atoms whose images lie 11.1 Å apart. There, at one mean-value k-point, away from Γ, VASP relaxed twelve defect structures with PBEsol, and then, with r²SCAN, the best at each charge that the defect held. A relaxation stops, often at its first step in the second functional, once it is predicted to gain under 4 meV more in the first or 8 meV in the second, and that gain is counted. One that runs out of steps may have up to 50 meV left. The size correction (after Kumagai and Oba) uses a static permittivity of 21 to 27 by axis.", "Only its likeliest places were calculated, so a lower one may have been missed. Only the nearest neighbours are listed, so longer bonds may be left out.", "The remaining notes are on the crystal's structure and ground state.", "In a wide-gap oxide of Ti, V, Nb, Ta, Mo or W, the gap in r²SCAN is typically 0 to 15% below the measured edge of absorption, by our tests."], "caution": "Some of these results are doubtful; see the notes after them.", "structure": {"cell": {"a": 5.141, "b": 4.781, "c": 5.686}, "sites": [["Sc", "2a", 0, 0, 0], ["Ta", "2b", 0.5, 0, 0.354], ["O", "4c", 0.1862, 0.212, 0.2857], ["O", "4c", 0.342, 0.738, 0.5638]], "relaxed_in": "r²SCAN", "starting_structure": "a calculated one from the Alexandria database"}, "values": {"host_band_gap_eV": 6.36, "stable_charges": [1, 0, -1], "transition_levels": [{"charges": "+1/0", "above_valence_band_eV": 5.47, "below_conduction_band_eV": 0.89}, {"charges": "0/-1", "above_valence_band_eV": 5.5, "below_conduction_band_eV": 0.85}]}, "ground_state": {"method": "r²SCAN", "program": "our DFT code", "energy_above_hull_meV_per_atom": 17, "magnetic_order": "none"}, "notes_on_the_results": {"notes": ["VASP then ran DD-RSH-CAM on four of the defect's structures and on the perfect cell, with the atoms held. Those are the states that were stable in r²SCAN or might become so, and the hybrid hasn't tested any other charge. The valence-band top is the perfect cell's highest level, moved by r²SCAN's step from its k-point to the true top, and the gap of 6.4 eV is DD-RSH-CAM's by our DFT code. These values leave out spin–orbit coupling, which narrows the ground state's gap by 0.02 eV. DD-RSH-CAM's share of exact exchange falls from 100% at short range to 21% at long range, which is the inverse of the crystal's electronic permittivity, and is half way between at 0.3 Å. Where a band edge is made of d levels whose shell isn't full, DD-RSH-CAM's gap can be far too wide: by 1 to 3 eV in the monoxides from MnO to NiO (Liu et al., 2020, J. Phys.: Condens. Matter 32, 015502). In our tests it is 0.7 eV too wide in TiO₂, whose shell is empty, and in LiCoO₂, whose cobalt has no moment, it is 6.5 eV where HSE06 gives 4.2.", "As the Fermi level rises through the gap, the defect's charge goes from +1 to 0, then −1. (+1/0) lies 5.47 eV above the valence-band top and 0.89 eV below the conduction-band bottom. (0/−1) lies 5.50 eV above the valence-band top and 0.85 eV below the conduction-band bottom.", "Counting from the valence-band top, the study from r²SCAN's energies, in HSE06's gap of 5.2 eV, has (+1/−1) at 4.59 eV. That puts (+1/−1) 0.65 eV below HSE06's conduction-band bottom.", "At a charge of +1, it has 1 O at 1.01 Å. At a charge of 0, with one unpaired electron and 72% of the atoms' spin on one Ta, it has 1 O at 1.00 Å. At a charge of −1, it has 2 Ta at 1.86 to 1.98 Å and 3 O at 2.02 to 2.11 Å.", "The charge 0 is stable by only 0.02 eV, which is within this method's error, so it may not be stable at all.", "The remaining notes are on the crystal's structure and ground state.", "The crystal lies 17 meV per atom above another structure of this formula, one from the Materials Project in space group P2/c."]}, "run_times": {"this_property": ["Our DFT code, r²SCAN DFPT permittivity and Born charges with their ground state (12 atoms, 72 k-points, further k-points of its own for the field's response): 8 s on 16 vCPUs (AMD EPYC).", "Our DFT code, RPA@r²SCAN dielectric matrix at one q-point with its ground state (12 atoms, 4 k-points, 1,254 empty bands, 150 eV screening cutoff): 62 s on 16 vCPUs (Intel Xeon).", "Our DFT code, DD-RSH-CAM single point (12 atoms, 36 k-points): 36 s on 16 vCPUs (Intel Xeon).", "Our DFT code, DD-RSH-CAM's screened stand-in single point with band energies (12 atoms, 36 k-points, bands at 1 k-point): 32 s on 16 vCPUs (Intel Xeon).", "Our DFT code, r²SCAN single point (12 atoms, 72 k-points): 10 s on 4 vCPUs (AMD EPYC).", "Our DFT code, HSE06 single point with band energies (12 atoms, 36 k-points, bands at 1 k-point): 24 s on 16 vCPUs (AMD EPYC).", "Our DFT code, r²SCAN single point with band energies (12 atoms, 128 k-points, bands at 4 k-points): 13 s on 4 vCPUs (AMD EPYC).", "Our DFT code, r²SCAN DFPT Γ-point phonons, permittivity and Born charges with their ground state (12 atoms, 72 k-points, further k-points of its own for the field's response): 25 s on 16 vCPUs (AMD EPYC).", "pydefect, finite-size charge corrections, 20 runs: 2 to 4 s each on 4 vCPUs, summing to 59 s.", "Its runs, timed or not, include those on the perfect crystal, and the semilocal search for the defect's structures."]}}